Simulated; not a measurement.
{"formula": "Pu2TeCl2", "space_group": "R-3m", "property": "one free layer's structure and bands, and the energy to peel it off the crystal", "method": {"name": "r²SCAN+rVV10", "program": "dft", "known_error": "Layers with moments or a Hubbard U are all but untested against measurement, and in our tests of r²SCAN+rVV10 on others its exfoliation energies lay within the wide scatter of measurements for three crystals and 35% under the one measurement for a fourth, and of gapless layers only graphene has been compared, whose work function it put 0.3 eV too low."}, "notes": ["The layer's values leave out spin–orbit coupling.", "The free layer keeps the order of spins that it has within the crystal, and no other was tried.", "Without a Hubbard U, r²SCAN can turn an insulating oxide or halide with moments into a metal, so the real layer may have a gap.", "With f moments and little or no gap, the free layer can settle with other f orbitals filled than the crystal has, which isn't checked directly, and which probably made an exfoliation energy about 75% too large in one test.", "The shortest contact between the crystal's layers is Cl–Cl.", "The layer was relaxed with about 14 Å of vacuum between its images, keeping its symmetry, and wasn't tested for distortions or unstable vibrations. Its cell is converged to about 0.3% by its stress, with any steps made between relaxations in fixed cells.", "The space group and the ground state are the bulk crystal's, as are the sizes of the errors in the later notes, though their warnings about the method hold for the layer too.", "The remaining notes are on the crystal's structure and ground state.", "A partly filled 5f shell has several states in r²SCAN, and a calculation can end in one that is up to 0.1 eV per atom above the lowest, with another gap and another ranking of the magnetic orders. In our tests, r²SCAN's volumes for metals with moments on plutonium ran from 6% too small to 10% too large.", "The ground state's moments on plutonium are the spins alone, without the orbital moments that spin–orbit coupling brings. The real moments on plutonium, and their order, may be quite different, and in many such metals they vanish.", "DFT can miss strong correlation in the 5f bands of plutonium, so the real states at the Fermi level may be quite different.", "Without a U, r²SCAN+rVV10 can turn an insulating oxide or halide with moments into a metal.", "r²SCAN+rVV10 can give a metal moments that are too large, or that the real one lacks, and can choose the wrong order."], "caution": "Some of these results are doubtful; see the notes after them.", "values": {"exfoliation_energy_meV_per_Å2": 14.3, "exfoliation_energy_meV_per_atom": 45, "exfoliation_energy_from_a_better_stacking_meV_per_Å2": 18.5, "layer_band_gap_eV": 0.0, "layer_work_function_eV": 3.42, "layer_magnetic_order": "antiferromagnetic", "layer_thickness_between_outermost_nuclei_Å": 6.77, "layer_strain_when_freed_percent": -0.3, "layer_spacing_in_the_crystal_Å": 9.4, "shortest_contact_between_layers_Å": 3.65}, "structure": {"free_layer": {"layer_group_in_its_standard_setting": "p-3m1", "cell": {"a": 4.272, "b": 4.272, "gamma": 120.0}, "columns": ["element", "x", "y", "height_Å", "moment_within_its_sphere_μB"], "atoms": [["Pu", 0.6667, 0.3333, -1.939, -5.25], ["Pu", 0.3333, 0.6667, 1.939, 5.25], ["Te", 0.0, 0.0, 0.0, 0.0], ["Cl", 0.3333, 0.6667, -3.387, 0.01], ["Cl", 0.6667, 0.3333, 3.387, -0.01]], "relaxed_in": "r²SCAN+rVV10"}, "bulk_crystal": {"cell": {"a": 4.283, "c": 28.2}, "sites": [["Pu", "6c", 0, 0, 0.4019], ["Te", "3a", 0, 0, 0], ["Cl", "6c", 0, 0, 0.2143]], "relaxed_in": "r²SCAN+rVV10", "starting_structure": "a calculated one from the Alexandria database"}}, "ground_state": {"method": "r²SCAN+rVV10", "program": "dft", "energy_above_hull_meV_per_atom": 98, "magnetic_order": "antiferromagnetic", "kind_of_order_is_decided_in_this_method": false}, "notes_on_the_results": {"notes": ["By an estimate from runs of rigid layers, the crystal would gain 4.3 meV/Å² by sliding its layers to another stacking.", "The layer's bands touch or nearly do, so in this method any gap is under 0.05 eV.", "The remaining notes are on the crystal's structure and ground state.", "The magnetic order is undecided, since the lowest states are too close to rank with confidence.", "Against the structure on which the magnetic orders were first compared, the lowest one's relaxation strains the crystal by up to 2.7%.", "Spin–orbit coupling takes the ground state's density of states at the Fermi level from 0.55 to 1.38 per eV per atom. So large a change may come from a sharp peak, and is then unreliable."]}, "run_times": {"this_property": ["r²SCAN+rVV10 single point, 5 runs (5 atoms, 1,183 k-points, spin-polarised): 2.0 to 11 min each on 16 vCPUs (Intel Xeon), summing to 33 min.", "r²SCAN+rVV10 single point, 2 runs (5 atoms, 169 k-points, spin-polarised, cell with vacuum): 3.1 to 3.9 min each on 4 vCPUs (Intel Xeon).", "r²SCAN+rVV10 single point (5 atoms, 1,183 k-points, spin-polarised): 8.1 min on 32 vCPUs (Intel Xeon).", "r²SCAN+rVV10 relaxation in a fixed cell, 3 runs (5 atoms, 169 k-points, spin-polarised, cell with vacuum): from 76 s to 2.5 min (both of those: 4 steps) on 16 vCPUs (Intel Xeon), summing to 5.1 min.", "r²SCAN+rVV10 single point with band energies (5 atoms, 169 k-points, bands at 112 k-points, spin-polarised, cell with vacuum): 69 s on 16 vCPUs (Intel Xeon).", "Together these used 15 vCPU-hours."]}}